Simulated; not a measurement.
{"formula": "Ba2Mn2Bi2O", "space_group": "P6_3/mmc", "property": "magnetic ordering temperature, exchange couplings and magnons", "method": {"name": "r²SCAN linear response, with a classical Monte Carlo", "program": "The DFT code and UppASD 6.0.2"}, "notes": ["These values belong to the calculated collinear order, which may well not be the real one, and another order would have others.", "The spins are turned slightly, with all the electrons free to relax, and the energy is mapped on E = −Σ J e·e over pairs of unit vectors, so a positive J favours parallel spins.", "The model leaves out anisotropy, which can hold a collinear order against a small gain.", "The Curie–Weiss temperature is much rougher than an ordering temperature, and can have the wrong sign where couplings compete.", "A coupling's neighbours are the number of such pairs that an atom of its first site has, on average.", "With the same couplings, quantum spins S would have mean-field and Curie–Weiss temperatures (S + 1)/S times as large as these classical ones.", "The values leave out spin–orbit coupling.", "The remaining notes are on the crystal's structure and ground state.", "Without spin–orbit coupling, the gap in r²SCAN+rVV10 of a compound of Pb, Bi or Po can be far wider than the real one, as it is in PbTe and Bi₂Te₃.", "With spin–orbit coupling a gap in r²SCAN+rVV10 is usually too narrow, so it needn't be nearer the real one than the gap without.", "r²SCAN+rVV10 can choose the wrong magnetic order, or give one to a crystal that really has none."], "caution": "Some of these results are doubtful; see the notes after them.", "values": {"neel_temperature_K": null, "mean_field_temperature_K": null, "curie_weiss_temperature_K": -430, "model_keeps_the_order": false, "magnon_bandwidth_meV": null, "mean_spins_with_what_they_induce_μB": {"Mn": 4.84}, "chief_couplings": [{"pair": "Mn–Mn", "distance_Å": 3.91, "neighbours": 1, "spins": "opposed", "J_meV": -51.5}, {"pair": "Mn–Mn", "distance_Å": 4.79, "neighbours": 6, "spins": "67% opposed", "J_meV": -6.6}, {"pair": "Mn–Mn", "distance_Å": 6.18, "neighbours": 6, "spins": "33% opposed", "J_meV": -1.4}, {"pair": "Mn–Mn", "distance_Å": 6.68, "neighbours": 3, "spins": "33% opposed", "J_meV": -1.3}, {"pair": "Mn–Mn", "distance_Å": 8.22, "neighbours": 3, "spins": "opposed", "J_meV": -1.9}]}, "structure": {"cell": {"a": 4.787, "c": 19.991}, "sites": [["Ba", "2a", 0, 0, 0], ["Ba", "2b", 0, 0, 0.25], ["Mn", "4f", "1/3", "2/3", 0.1522], ["Bi", "4f", "1/3", "2/3", 0.6137], ["O", "2c", "1/3", "2/3", 0.25]], "relaxed_in": "r²SCAN+rVV10", "starting_structure": "a measured one from the Crystallography Open Database"}, "ground_state": {"method": "r²SCAN+rVV10", "program": "dft", "energy_above_hull_meV_per_atom": 0, "magnetic_order": "antiferromagnetic"}, "notes_on_the_results": {"notes": ["In this calculation it is an insulator.", "All of one atom's couplings add up to: Mn +63.7 meV. In such a sum each counts as positive where it favours this order. The model fades them out between 7 and 14 Å, and each sum is of the faded ones, though the chief couplings are given whole. In the model, parallel spins lie 88 meV per spin above this order, with the structure held.", "Cooled in UppASD, the model ends in a spiral or canted state, 2.3 meV per spin below this order. That gain is 6.6% of the cooled state's energy. In that state the Mn–Mn pairs at 4.79 Å that are parallel in this order have a mean cosine of −0.60, and the Mn–Mn pairs at 4.79 Å that are opposed in this order have a mean cosine of −0.44.", "In a classical Monte Carlo (UppASD) the cooled state orders at 48 K, against 265 K in mean field. Since that state isn't the collinear order that was calculated, neither of its temperatures is given as a value. Couplings from small turns may not hold so far from the calculated order, so they suggest only that turning some spins would lower it.", "The response is on a k-mesh of 24 points, with a smearing of 0.05 eV.", "For Cr, Mn, Fe and Ni, r²SCAN's couplings are usually too strong (judging by Alaei et al., arXiv:2504.15764). Classical spins order too low, which partly hides that in the temperature.", "The remaining notes are on the crystal's structure and ground state.", "In its magnetic order, a distortion strains the crystal by up to 0.4% and shifts atoms by up to 0.02 Å, which is averaged out in the structure that is given.", "The ground state's band edges weren't searched for again with spin–orbit coupling, so its gap with that may be too wide."]}, "run_times": {"this_property": ["r²SCAN single point (28 atoms, 24 k-points, spin-polarised, light settings): 12 s on 16 vCPUs (AMD EPYC).", "r²SCAN single point with exchange couplings (28 atoms, 24 k-points, spin-polarised): 15 min on 16 vCPUs (Intel Xeon).", "UppASD, classical Heisenberg Monte Carlo temperature scan with the model's ground state (8 spins and 448 couplings per cell, supercells of some thousands of spins): 7.4 min on 2 vCPUs (AMD EPYC).", "Together these used 4.4 vCPU-hours."]}}